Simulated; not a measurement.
{"formula": "RbNa4Br5", "space_group": "C2/m", "property": "effective masses", "method": {"name": "r²SCAN+rVV10 without spin–orbit coupling or phonons, as the bare bands' conductivity masses, averaged over each edge's carriers at 300 K", "program": "The DFT code and BoltzTraP2 26.3.1", "known_error": "We have no test on bands as narrow as its holes', whose masses depend strongly on the functional, and whose real carriers often hop as small polarons, while in our tests the electrons' masses of 12 semiconductors were 8% off HSE06's."}, "notes": ["A carrier's mass is the harmonic mean over directions.", "The distance to the next band is the least at one k-point, among the states within 0.1 eV of the edge.", "The remaining notes are on the crystal's structure and ground state.", "The gap of a halide in r²SCAN+rVV10 is typically 25 to 35% too narrow, by our tests."], "values": {"electron_mass_mₑ": 0.35, "electron_density_of_states_mass_mₑ": 0.34, "effective_density_of_conduction_states_at_300_K_per_cm3": 5e+18, "conduction_bottom_at": "Γ", "distance_to_the_next_conduction_band_eV": 1.85, "hole_mass_mₑ": 3.3, "hole_masses_by_direction_mₑ": {"along b": 2.7, "at 9° from [101]": 3.3, "at 9° from [10−1]": 3.9}, "hole_density_of_states_mass_mₑ": 4.8, "effective_density_of_valence_states_at_300_K_per_cm3": 2.7e+20, "valence_top_at": "Γ", "distance_to_the_next_valence_band_eV": 0.0}, "structure": {"cell": {"a": 14.291, "b": 4.273, "c": 10.713, "beta": 119.5}, "sites": [["Rb", "2a", 0, 0, 0], ["Na", "4i", 0.2007, 0, 0.7861], ["Na", "4i", 0.4052, 0, 0.5987], ["Br", "2c", 0, 0, 0.5], ["Br", "4i", 0.2076, 0, 0.3204], ["Br", "4i", 0.3869, 0, 0.1187]], "relaxed_in": "r²SCAN+rVV10", "starting_structure": "a calculated one from the Alexandria database"}, "ground_state": {"method": "r²SCAN+rVV10", "program": "dft", "energy_above_hull_meV_per_atom": 29, "magnetic_order": "none"}, "notes_on_the_results": {"notes": ["Two bands meet at the valence top, to within 5 meV."]}, "run_times": {"this_property": ["r²SCAN+rVV10 single point with band energies, 6 runs (10 atoms, 36 k-points): from 3 s (bands at 58 k-points) to 13 s (bands at 223 k-points) on 16 vCPUs, summing to 43 s.", "BoltzTraP2, band interpolation and Boltzmann transport (10 atoms, 9 bands, 521 irreducible k-points): 26 s on 4 vCPUs (Intel Xeon).", "Together these used 13 vCPU-minutes."]}}